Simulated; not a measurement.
{"formula": "YMoO3", "space_group": "Pnma", "property": "vacancy", "of": {"defect": "Y vacancy", "charge": 0}, "method": {"name": "r²SCAN+U (U = 2.7 eV on Mo) supercell, relaxed in a fixed cell", "program": "dft", "known_error": ""}, "notes": ["It is in an antiferromagnetic supercell of 80 atoms that repeats every 10.9 Å.", "In the compound the chemical potential of Y is at most its element's, and wherever it is lower, the vacancy costs less by as much.", "Only the neutral defect was calculated, though in a crystal with a gap a charged one may cost less.", "The remaining notes are on the crystal's structure and ground state.", "The gap in r²SCAN+U may be too narrow, but a U on Mo or W can also open a gap in a crystal that is really a metal.", "r²SCAN+U can choose the wrong magnetic order, or give one to a crystal that really has none."], "caution": "The crystal's structure or ground state is in some doubt; see the notes after the results.", "structure": {"cell": {"a": 5.802, "b": 7.851, "c": 5.432}, "sites": [["Y", "4c", 0.0679, 0.25, 0.4791], ["Mo", "4a", 0, 0, 0], ["O", "4c", 0.4348, 0.25, 0.6371], ["O", "8d", 0.1915, 0.5669, 0.6839]], "relaxed_in": "r²SCAN+U (U = 2.7 eV on Mo)", "starting_structure": "a calculated one from the Alexandria database"}, "values": {"formation_energy_with_its_atom_put_in_its_element_eV": 7.29, "element_as": "hcp Y (space group P6_3/mmc, ferromagnetic in r²SCAN, unlike the real metal; the moments lower that metal by about 40 meV per Y atom)", "change_of_net_moment_muB": 1.0}, "ground_state": {"method": "r²SCAN+U", "program": "dft", "energy_above_hull_meV_per_atom": 0, "magnetic_order": "antiferromagnetic"}, "notes_on_the_results": {"notes": ["Relaxing moves the nearest atoms: 6 O by 0.10 to 0.27 Å outwards.", "The crystal's gap in r²SCAN+U is 3.16 eV, and the vacancy leaves 3.0 empty states in it, about 1.7 eV above the valence band, and 3.0 empty states in it, about 2.7 eV above the valence band.", "If Y's charge in the crystal is +3, as was assumed, its vacancy leaves three holes. A U can hold them on single atoms, so relaxations were started with them on chosen atoms, and with none chosen. In the lowest, they go mainly to 2 Mo at 3.3 Å and 1 Mo at 3.5 Å from the empty site. The moment within those atoms' spheres is 1.0 μB, against 1.7 in the crystal. Of the three starts, one ended in that state. The start on 1 Mo at 3.2 Å, 1 Mo at 3.3 Å and 1 Mo at 3.5 Å ended with them on 1 Mo at 3.2 Å, 1 Mo at 3.3 Å and 1 Mo at 3.5 Å, 0.10 eV higher, and with a net moment of 3.0 μB in the cell against the lowest's 1.0. The start on 1 Mo at 3.2 Å, 1 Mo at 3.3 Å and 1 Mo at 6.3 Å ended with them on 1 Mo at 3.2 Å, 1 Mo at 3.3 Å and 1 Mo at 6.3 Å, 0.53 eV higher, and with a net moment of 3.0 μB in the cell against the lowest's 1.0. No start put a lone hole on a single anion. Other placements may be lower.", "A learned potential (PET-OMat) gave DFT its first guess, and found no other low minimum by pushing the atoms around this vacancy. Four further starting structures for DFT had a new bond between two of the vacancy's anions, or one anion moved into the empty site. Those gave no clearly lower form. Also relaxed: the same site from a starting structure with bonded anions, 0.10 eV higher (its largest move is O's 0.30 Å); the same site from a starting structure with bonded anions, 0.31 eV higher (its largest move is O's 0.32 Å).", "The remaining notes are on the crystal's structure and ground state.", "Learned potentials relaxed some other structures of this formula and put them higher, and DFT didn't calculate them, so one may still be lower."]}, "run_times": {"this_property": ["The learned potential PET-OMat, relaxations of a supercell with a vacancy (79 atoms, 1 defect position): 54 s on 16 vCPUs (Intel Xeon).", "r²SCAN+U relaxation in a fixed cell, 18 runs (8 k-points, spin-polarised): from 76 s (80 atoms, 5 steps) to 13 min (79 atoms, 20 steps) on 16 vCPUs, summing to 1.8 h.", "r²SCAN+U single point, 2 runs (20 atoms, spin-polarised): 33 s (32 k-points) and 36 s (64 k-points) on 4 vCPUs (Intel Xeon).", "r²SCAN+U single point, 2 runs (79 atoms, 16 k-points, spin-polarised): 66 s to 2.2 min each on 16 vCPUs (Intel Xeon).", "Together these used 31 vCPU-hours.", "Its runs, timed or not, include those on the perfect crystal, but not any shared ones behind its element's energy."]}}